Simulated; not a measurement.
{"series": "Core levels after a step on amorphous SiO₂ with 4.1 OH per nm²: Hf(NEtMe)₄ loses one NEtMe after another, the first as it arrives from the gas", "what_changes": "the number of ligands already lost", "about": "These values are gathered from the members' own records, and the series may have further members that aren't given here. A pair of members is compared in the methods that have both. The methods disagree on it if two put it in opposite orders, each by more than any stated margin, and it's otherwise too close to tell if one is within that margin. Signs are counted likewise. A percentage is null where the mean size is within the margin. Agreement between methods doesn't show that they're right.", "quantities": [{"quantity": "Hf 4f7/2 binding energy from the clean face's vacuum level, in eV", "methods_and_checks": ["Plane-wave PAW DFT in VASP 6.6.1, as the difference of total energies with and without a core hole, corrected on a surface for the hole's periodic images. Each functional takes the same structure, which r²SCAN+rVV10 in our DFT code relaxed, mostly from a learned potential's proposal. Each element's binding energies are tied to one measured line, so the functionals' agreement on their size shows little, and it's their changes between members that test them. The runs have a frozen core, and on our test molecules r²SCAN's 2p shifts of Al, Si, P and S were on average 6 to 7% larger than all-electron PySCF's, by up to 0.6 eV, and some metals' were off by as large a share or more. A small shift whose initial- and final-state parts nearly cancel can be off by a larger one. A member with unlike atoms of an element gives the sort that its note names. Unless the quantity names an element, that atom can be of another element from one member to the next, as the one that binds comes first. Outside metals each face has its own zero, its vacuum level, so a change of binding energy between faces includes that of their potentials, and spectra wouldn't show it as it stands. Members can differ in their site and coverage, and their own records have the known errors."], "members": [{"member": "0", "note": "4f7/2 of Hf in C9H24HfN3, bonded to 3 N, and to O of the surface; its sort is unchecked against measurements", "r²SCAN": 21.19, "HSE06": 21.2, "PBEsol": 20.87}, {"member": "1", "note": "4f7/2 of Hf in C6H16HfN2, bonded to 2 N, and to 2 O of the surface; its sort is unchecked against measurements", "r²SCAN": 21.52, "HSE06": 21.53, "PBEsol": 21.21}, {"member": "2", "note": "4f7/2 of Hf in C3H8HfN, bonded to N, and to 4 O of the surface; its sort is unchecked against measurements", "r²SCAN": 22.44, "HSE06": 22.47, "PBEsol": 22.1}], "agreement": {"margin": 0.1, "all methods": {"on_each_member's_sign": {"agree": 3, "disagree": 0}, "on_each_pair's_order": {"agree": 3, "disagree": 0}}, "HSE06 against r²SCAN": {"on_each_member's_sign": {"agree": 3, "disagree": 0}, "on_each_pair's_order": {"agree": 3, "disagree": 0}, "mean_difference": 0.0167, "mean_absolute_difference_as_percent_of_the_mean_size": 0.1, "mean_absolute_difference_in_changes_between_members_as_percent_of_their_mean_size": 1.6}, "PBEsol against r²SCAN": {"on_each_member's_sign": {"agree": 3, "disagree": 0}, "on_each_pair's_order": {"agree": 3, "disagree": 0}, "mean_difference": -0.323, "mean_absolute_difference_as_percent_of_the_mean_size": 1.5, "mean_absolute_difference_in_changes_between_members_as_percent_of_their_mean_size": 2.4}}}, {"quantity": "N 1s binding energy from the clean face's vacuum level, in eV", "methods_and_checks": ["Plane-wave PAW DFT in VASP 6.6.1, as the difference of total energies with and without a core hole, corrected on a surface for the hole's periodic images. Each functional takes the same structure, which r²SCAN+rVV10 in our DFT code relaxed, mostly from a learned potential's proposal. Each element's binding energies are tied to one measured line, so the functionals' agreement on their size shows little, and it's their changes between members that test them. The runs have a frozen core, and on our test molecules r²SCAN's 2p shifts of Al, Si, P and S were on average 6 to 7% larger than all-electron PySCF's, by up to 0.6 eV, and some metals' were off by as large a share or more. A small shift whose initial- and final-state parts nearly cancel can be off by a larger one. A member with unlike atoms of an element gives the sort that its note names. Unless the quantity names an element, that atom can be of another element from one member to the next, as the one that binds comes first. Outside metals each face has its own zero, its vacuum level, so a change of binding energy between faces includes that of their potentials, and spectra wouldn't show it as it stands. Members can differ in their site and coverage, and their own records have the known errors."], "members": [{"member": "0", "note": "1s of N in C9H24HfN3, bonded to 2 C and Hf; the mean of 2 at 403.30 and 1 at 403.67 in r²SCAN; its sort is unchecked against measurements", "r²SCAN": 403.42, "HSE06": 403.47, "PBEsol": 403.57}, {"member": "1", "note": "1s of N in C6H16HfN2, bonded to 2 C and Hf; its sort is unchecked against measurements", "r²SCAN": 403.24, "HSE06": 403.29, "PBEsol": 403.4}, {"member": "2", "note": "1s of N in C3H8HfN, bonded to 2 C and Hf; its sort is unchecked against measurements", "r²SCAN": 403.68, "HSE06": 403.73, "PBEsol": 403.84}], "agreement": {"margin": 0.1, "all methods": {"on_each_member's_sign": {"agree": 3, "disagree": 0}, "on_each_pair's_order": {"agree": 3, "disagree": 0}}, "HSE06 against r²SCAN": {"on_each_member's_sign": {"agree": 3, "disagree": 0}, "on_each_pair's_order": {"agree": 3, "disagree": 0}, "mean_difference": 0.05, "mean_absolute_difference_as_percent_of_the_mean_size": 0.0, "mean_absolute_difference_in_changes_between_members_as_percent_of_their_mean_size": 0.0}, "PBEsol against r²SCAN": {"on_each_member's_sign": {"agree": 3, "disagree": 0}, "on_each_pair's_order": {"agree": 3, "disagree": 0}, "mean_difference": 0.157, "mean_absolute_difference_as_percent_of_the_mean_size": 0.0, "mean_absolute_difference_in_changes_between_members_as_percent_of_their_mean_size": 2.3}}}, {"quantity": "C 1s binding energy from the clean face's vacuum level, in eV", "methods_and_checks": ["Plane-wave PAW DFT in VASP 6.6.1, as the difference of total energies with and without a core hole, corrected on a surface for the hole's periodic images. Each functional takes the same structure, which r²SCAN+rVV10 in our DFT code relaxed, mostly from a learned potential's proposal. Each element's binding energies are tied to one measured line, so the functionals' agreement on their size shows little, and it's their changes between members that test them. The runs have a frozen core, and on our test molecules r²SCAN's 2p shifts of Al, Si, P and S were on average 6 to 7% larger than all-electron PySCF's, by up to 0.6 eV, and some metals' were off by as large a share or more. A small shift whose initial- and final-state parts nearly cancel can be off by a larger one. A member with unlike atoms of an element gives the sort that its note names. Unless the quantity names an element, that atom can be of another element from one member to the next, as the one that binds comes first. Outside metals each face has its own zero, its vacuum level, so a change of binding energy between faces includes that of their potentials, and spectra wouldn't show it as it stands. Members can differ in their site and coverage, and their own records have the known errors."], "members": [{"member": "0", "note": "1s of C in C9H24HfN3, bonded to 3 H and N; its sort is unchecked against measurements", "r²SCAN": 291.12, "HSE06": 291.15, "PBEsol": 291.07}, {"member": "1", "note": "1s of C in C6H16HfN2, bonded to 2 H, N and C; its sort is unchecked against measurements", "r²SCAN": 291.02, "HSE06": 291.07, "PBEsol": 291.01}, {"member": "2", "note": "1s of C in C3H8HfN, bonded to 2 H, N and C; its sort is unchecked against measurements", "r²SCAN": 291.34, "HSE06": 291.39, "PBEsol": 291.35}], "agreement": {"margin": 0.1, "all methods": {"on_each_member's_sign": {"agree": 3, "disagree": 0}, "on_each_pair's_order": {"agree": 2, "disagree": 0, "too_close_to_tell": 1}}, "HSE06 against r²SCAN": {"on_each_member's_sign": {"agree": 3, "disagree": 0}, "on_each_pair's_order": {"agree": 2, "disagree": 0, "too_close_to_tell": 1}, "mean_difference": 0.0433, "mean_absolute_difference_as_percent_of_the_mean_size": 0.0, "mean_absolute_difference_in_changes_between_members_as_percent_of_their_mean_size": 6.3}, "PBEsol against r²SCAN": {"on_each_member's_sign": {"agree": 3, "disagree": 0}, "on_each_pair's_order": {"agree": 2, "disagree": 0, "too_close_to_tell": 1}, "mean_difference": -0.0167, "mean_absolute_difference_as_percent_of_the_mean_size": 0.0, "mean_absolute_difference_in_changes_between_members_as_percent_of_their_mean_size": 18.8}}}, {"quantity": "shift from the substrate's own line, of a surface atom that the species has changed, in eV", "methods_and_checks": ["Plane-wave PAW DFT in VASP 6.6.1, as the difference of total energies with and without a core hole, corrected on a surface for the hole's periodic images. Each functional takes the same structure, which r²SCAN+rVV10 in our DFT code relaxed, mostly from a learned potential's proposal. Each element's binding energies are tied to one measured line, so the functionals' agreement on their size shows little, and it's their changes between members that test them. The runs have a frozen core, and on our test molecules r²SCAN's 2p shifts of Al, Si, P and S were on average 6 to 7% larger than all-electron PySCF's, by up to 0.6 eV, and some metals' were off by as large a share or more. A small shift whose initial- and final-state parts nearly cancel can be off by a larger one. A member with unlike atoms of an element gives the sort that its note names. Unless the quantity names an element, that atom can be of another element from one member to the next, as the one that binds comes first. Outside metals each face has its own zero, its vacuum level, so a change of binding energy between faces includes that of their potentials, and spectra wouldn't show it as it stands. Members can differ in their site and coverage, and their own records have the known errors."], "members": [{"member": "0", "note": "1s of surface O bonded to Si, and to Hf of the species; its sort is unchecked against measurements", "r²SCAN": -1.46, "HSE06": -1.44, "PBEsol": -1.4}, {"member": "1", "note": "1s of surface O bonded to Si, and to Hf of the species; the mean of 1 at -1.41 and 1 at -1.06 in r²SCAN; its sort is unchecked against measurements", "r²SCAN": -1.24, "HSE06": -1.2, "PBEsol": -1.16}, {"member": "2", "note": "1s of surface O bonded to Si, and to Hf of the species; its sort is unchecked against measurements", "r²SCAN": -1.26, "HSE06": -1.21, "PBEsol": -1.14}], "agreement": {"margin": 0.1, "all methods": {"on_each_member's_sign": {"agree": 3, "disagree": 0}, "on_each_pair's_order": {"agree": 2, "disagree": 0, "too_close_to_tell": 1}}, "HSE06 against r²SCAN": {"on_each_member's_sign": {"agree": 3, "disagree": 0}, "on_each_pair's_order": {"agree": 2, "disagree": 0, "too_close_to_tell": 1}, "mean_difference": 0.0367, "mean_absolute_difference_as_percent_of_the_mean_size": 2.8, "mean_absolute_difference_in_changes_between_members_as_percent_of_their_mean_size": 13.6}, "PBEsol against r²SCAN": {"on_each_member's_sign": {"agree": 3, "disagree": 0}, "on_each_pair's_order": {"agree": 2, "disagree": 0, "too_close_to_tell": 1}, "mean_difference": 0.0867, "mean_absolute_difference_as_percent_of_the_mean_size": 6.6, "mean_absolute_difference_in_changes_between_members_as_percent_of_their_mean_size": 27.3}}}]}